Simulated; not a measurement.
{"formula": "Li4Y3USe8", "space_group": "R-3m", "property": "band gap", "method": {"name": "HSE06, without phonons or spin–orbit coupling", "program": "dft", "known_error": "We have no test on such magnets, and in our tests on four magnetic dioxides of actinides HSE06 missed the measured gap by 0.3 eV on average."}, "notes": ["HSE06 with spin–orbit coupling isn't set up here for magnets.", "Spin–orbit coupling, which is left out, splits a partly filled f shell, and may change this gap markedly.", "The remaining notes are on the crystal's structure and ground state.", "A partly filled 5f shell has several states in r²SCAN, and a calculation can end in one that is up to 0.1 eV per atom above the lowest, with another gap and another ranking of the magnetic orders.", "The ground state's moments on uranium are the spins alone, without the orbital moments that spin–orbit coupling brings. The real moments on uranium, and their order, may be quite different, or they may vanish.", "r²SCAN puts the filled 5f levels of uranium too high and the empty ones too low, so the real gap may be much wider than r²SCAN's.", "The ground state's band edges weren't searched for again with spin–orbit coupling, so its gap with that may be too wide. The ground state's two gaps alone don't show whether spin–orbit coupling has inverted the bands.", "r²SCAN can choose the wrong magnetic order, or give one to a crystal that really has none."], "structure": {"cell": {"a": 8.192, "c": 19.524}, "sites": [["Li", "3a", 0, 0, 0], ["Li", "9e", 0.5, 0, 0], ["Y", "9d", 0.5, 0, 0.5], ["U", "3b", 0, 0, 0.5], ["Se", "6c", 0, 0, 0.2504], ["Se", "18h", 0.1633, 0.8367, 0.082]], "relaxed_in": "r²SCAN", "starting_structure": "a calculated one from the Alexandria database"}, "values": {"band_gap_eV": 1.01, "gap_type": null, "least_direct_gap_eV": null, "band_gap_with_spin_orbit_eV": null}, "ground_state": {"method": "r²SCAN", "program": "dft", "energy_above_hull_meV_per_atom": 12, "band_gap_eV": 0.22, "band_gap_with_spin_orbit_eV": 0.14, "magnetic_order": "antiferromagnetic"}, "notes_on_the_results": {"notes": ["Whether the gap is direct is left open, since the calculated cell, of 32 atoms, is nearly 8 copies of a smaller one, whose bands it folds together."]}, "run_times": {"this_property": ["HSE06 single point with band energies, 2 runs (32 atoms, 15 k-points, bands at 5 k-points, spin-polarised): 17 to 23 min each on 32 vCPUs (Intel Xeon).", "PBEsol+U single point, 2 runs (32 atoms, 4 k-points, spin-polarised): 32 s to 15 min each on 4 vCPUs (Intel Xeon).", "PBEsol+U search for the lowest filling of the orbitals (32 atoms, 4 k-points, spin-polarised, light settings): 7.5 min on 4 vCPUs (Intel Xeon).", "Together these used 23 vCPU-hours."]}}